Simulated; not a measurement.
{"formula": "RbMgAsS3", "space_group": "P2_1/m", "property": "electric field gradients and quadrupole couplings", "method": {"name": "r²SCAN+rVV10", "program": "dft", "known_error": "In our tests on 74 crystals, 83 quadrupole couplings of various elements lay typically 10% from the measured ones, and within 25% four times in five, though small ones can be far off."}, "notes": ["The gradients are for atoms at rest. Vzz is the tensor's principal value of largest size. A coupling is the size of eQVzz/h, for the isotope's tabulated quadrupole moment Q (Stone, IAEA, INDC(NDS)-0833, 2021). A site's number counts its element's sites in the structure's order.", "The remaining notes are on the crystal's structure and ground state.", "The gap in r²SCAN+rVV10 is typically 20 to 30% too narrow, by our tests."], "caution": "Some of these results are doubtful; see the notes after them.", "structure": {"cell": {"a": 8.766, "b": 3.918, "c": 9.73, "beta": 109.34}, "sites": [["Rb", "2e", 0.2128, 0.25, 0.2436], ["As", "2e", 0.6639, 0.25, 0.1086], ["Mg", "2e", 0.1041, 0.25, 0.6151], ["S", "2e", 0.1419, 0.25, 0.8784], ["S", "2e", 0.5453, 0.25, 0.867], ["S", "2e", 0.807, 0.25, 0.4809]], "relaxed_in": "r²SCAN+rVV10", "starting_structure": "a guess, made by putting other elements into a known structure and scaling its cell"}, "values": {"sites": {"Rb": {"Vzz_1e21_V_per_m2": -4.29, "asymmetry": 0.16, "isotope": "87Rb", "quadrupole_coupling_size_MHz": 13.9, "highest_NQR_line_MHz": 6.96}, "As": {"Vzz_1e21_V_per_m2": -16.4, "asymmetry": 0.05, "Vzz_axis": "towards a neighbouring S", "isotope": "75As", "quadrupole_coupling_size_MHz": 124, "highest_NQR_line_MHz": 61.9}, "Mg": {"Vzz_1e21_V_per_m2": 0.8, "asymmetry": 0.33, "isotope": "25Mg", "quadrupole_coupling_size_MHz": 3.85, "highest_NQR_line_MHz": 1.13}, "S1": {"Vzz_1e21_V_per_m2": -9.06, "asymmetry": 0.85, "isotope": "33S", "quadrupole_coupling_size_MHz": 15.2, "highest_NQR_line_MHz": 8.46}, "S2": {"Vzz_1e21_V_per_m2": 11.7, "asymmetry": 0.02, "isotope": "33S", "quadrupole_coupling_size_MHz": 19.6, "highest_NQR_line_MHz": 9.8}, "S3": {"Vzz_1e21_V_per_m2": 1.0, "asymmetry": 0.26, "isotope": "33S", "quadrupole_coupling_size_MHz": 1.69, "highest_NQR_line_MHz": 0.852}}}, "ground_state": {"method": "r²SCAN+rVV10", "program": "dft", "energy_above_hull_meV_per_atom": 114, "magnetic_order": "none"}, "notes_on_the_results": {"notes": ["By Löwdin's projections, As's p orbital along the axis of Vzz holds 0.93 electrons, and the two across it 0.83 each on average. These counts move charge from anions to cations, so they compare only between sites with like neighbours, and to about 0.03 electron. In our tests an imbalance of under 0.2 electron followed the gradient poorly.", "Where the asymmetry is near 1, Vzz's sign and axis say little."]}, "run_times": {"this_property": ["r²SCAN+rVV10 single point with electric field gradients (12 atoms, 120 k-points): 10 s on 16 vCPUs (Intel Xeon).", "r²SCAN+rVV10 single point (12 atoms, 120 k-points): 12 s on 16 vCPUs (Intel Xeon).", "Together these used 5.9 vCPU-minutes."]}}